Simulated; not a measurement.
{"formula": "MgCoO(PO4)", "space_group": "P-1", "property": "electric field gradients and quadrupole couplings", "method": {"name": "r²SCAN+U (U = 2.3 eV on Co)", "program": "dft", "known_error": "In our tests on 74 crystals, none a known magnet or with a U, 83 quadrupole couplings lay typically 10% from the measured ones, but small ones can be far off, and in four salts with nearly degenerate d orbitals Fe's Mössbauer splittings were mostly 1.6 to 3 times too large."}, "notes": ["The gradients are for atoms at rest. Vzz is the tensor's principal value of largest size. A coupling is the size of eQVzz/h, for the isotope's tabulated quadrupole moment Q (Stone, IAEA, INDC(NDS)-0833, 2021). A site's number counts its element's sites in the structure's order.", "The gradients are those of the magnetic state, whose order, uneven filling of the orbitals or slight distortion can give a site a gradient or an asymmetry that the structure's symmetry forbids. Where it makes a site's atoms differ, the largest is given. An NQR line leaves out the hyperfine field of that order, which would split it.", "The remaining notes are on the crystal's structure and ground state.", "In our tests on oxides, the gap in r²SCAN with a U missed measured ones by 0.5 eV on average, and was about as often too wide as too narrow.", "r²SCAN+U can choose the wrong magnetic order, or give one to a crystal that really has none."], "caution": "The crystal's structure or ground state is in some doubt; see the notes after the results.", "values": {"sites": {"Mg": {"Vzz_1e21_V_per_m2": -1.83, "asymmetry": 0.74, "isotope": "25Mg", "quadrupole_coupling_size_MHz": 8.79, "highest_NQR_line_MHz": 2.43}, "Co1": {"Vzz_1e21_V_per_m2": 3.04, "asymmetry": 0.7, "Vzz_axis": "at 87° to its shortest bond (to O)", "isotope": "59Co", "quadrupole_coupling_size_MHz": 30.9, "highest_NQR_line_MHz": 6.27}, "Co2": {"Vzz_1e21_V_per_m2": -4.59, "asymmetry": 0.51, "Vzz_axis": "at 87° to its shortest bond (to O)", "isotope": "59Co", "quadrupole_coupling_size_MHz": 46.6, "highest_NQR_line_MHz": 9.72}, "P": {"Vzz_1e21_V_per_m2": -1.13, "asymmetry": 0.73}, "O1": {"Vzz_1e21_V_per_m2": 3.75, "asymmetry": 0.64, "isotope": "17O", "quadrupole_coupling_size_MHz": 2.32, "highest_NQR_line_MHz": 0.652}, "O2": {"Vzz_1e21_V_per_m2": 8.66, "asymmetry": 0.29, "isotope": "17O", "quadrupole_coupling_size_MHz": 5.36, "highest_NQR_line_MHz": 1.58}, "O3": {"Vzz_1e21_V_per_m2": 9.46, "asymmetry": 0.54, "isotope": "17O", "quadrupole_coupling_size_MHz": 5.85, "highest_NQR_line_MHz": 1.67}, "O4": {"Vzz_1e21_V_per_m2": 8.76, "asymmetry": 0.61, "isotope": "17O", "quadrupole_coupling_size_MHz": 5.42, "highest_NQR_line_MHz": 1.53}, "O5": {"Vzz_1e21_V_per_m2": 9.68, "asymmetry": 0.3, "isotope": "17O", "quadrupole_coupling_size_MHz": 5.99, "highest_NQR_line_MHz": 1.77}}}, "structure": {"cell": {"a": 5.253, "b": 5.473, "c": 6.73, "alpha": 106.04, "beta": 106.29, "gamma": 97.57}, "sites": [["Mg", "2i", 0.2485, 0.6224, 0.2336], ["Co", "1a", 0, 0, 0], ["Co", "1b", 0, 0, 0.5], ["P", "2i", 0.3301, 0.6104, 0.7439], ["O", "2i", 0.0891, 0.9346, 0.2536], ["O", "2i", 0.1396, 0.6445, 0.8865], ["O", "2i", 0.2363, 0.7229, 0.5579], ["O", "2i", 0.3327, 0.3185, 0.6534], ["O", "2i", 0.3704, 0.2726, 0.1142]], "relaxed_in": "r²SCAN+U (U = 2.3 eV on Co)", "starting_structure": "a calculated one from the Alexandria database"}, "ground_state": {"method": "r²SCAN+U", "program": "dft", "energy_above_hull_meV_per_atom": 61, "magnetic_order": "ferrimagnetic", "kind_of_order_is_decided_in_this_method": false}, "notes_on_the_results": {"notes": ["By Löwdin's projections, Co1's d orbitals hold 6.89 electrons, and dxy + dx²−y² − (dxz + dyz)/2 − dz² is −0.24, with z along the axis of Vzz; Co2's d orbitals hold 6.86 electrons, and dxy + dx²−y² − (dxz + dyz)/2 − dz² is −0.35, with z along the axis of Vzz. These counts move charge from anions to cations, so they compare only between sites with like neighbours, and to about 0.03 electron. A positive imbalance makes Vzz more positive, but uneven p orbitals, which aren't counted, often outweigh it.", "The remaining notes are on the crystal's structure and ground state.", "Its opposed Co moments are equal, as in an antiferromagnet, and it counts as ferrimagnetic only because no symmetry relates their sites.", "The electrons with a U may settle in several states, and this is the lowest that a search found in this cell."]}, "run_times": {"this_property": ["r²SCAN+U single point with electric field gradients (16 atoms, 280 k-points, spin-polarised): 44 s on 16 vCPUs (AMD EPYC).", "r²SCAN+U single point (16 atoms, 280 k-points, spin-polarised): 53 s on 16 vCPUs (AMD EPYC).", "Together these used 26 vCPU-minutes."]}}